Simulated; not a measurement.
{"material": "CuZn(110) on AlN(10−10) (wurtzite structure)", "family": "metal films on covalent crystals", "design": {"metal": "CuZn(110)", "substrate": "AlN(10-10)"}, "interface": "CuZn(110) on AlN(10−10) (wurtzite structure)", "metal_structure": "caesium chloride", "model": "A clean film on a clean face, at 0 K. It is strained to a common cell with at least six of its atoms to a layer, and never to a smaller one or a multiple of that, even where the two lattices match, so it usually meets the face at many different sites. The work of adhesion is the work to part them, or twice the metal's surface energy if that is less. The contact angle follows from it by the Young–Dupré equation.", "method": "r²SCAN+rVV10 with PAW at 450 eV, in the DFT code. The learned potential PET-MAD searched for the face's reconstruction and the film's placing, and DFT relaxed the lowest that it found, with the ceramic's lower half held and the film's outer layers rigid. There is no dipole correction. Each material's crystal and surface energy, and an insulator's band edges, were calculated once beforehand, and aren't among this design's timed runs.", "check_against_measurements": {"summary": "This method failed its check. The work of adhesion was compared with published wetting, mostly read at second hand. Nearly all is of liquid drops, whose works were divided by 0.78, the median ratio of the liquids' measured tensions to the calculated surface energies. On 27 pairs, changes were 0.65 J/m² off, where 0.45 was allowed and predicting none gives 0.61, and the values were 0.7 J/m² too high on average, perhaps because the measured faces were oxidised. Changes of metal on one crystal were 0.44 off, against 0.70, and changes of crystal 0.92, against 0.36. The angle was not scored, and the height and the barrier are unchecked. Only six of the listed crystals were compared, and no film of Sb, Bi or a compound.", "properties": {}}, "warnings": ["The film is perfectly ordered, and none of its elements is let gather at a face. Its contact angle is only formal."], "work_of_adhesion_J_per_m2": 1.79, "work_to_part_J_per_m2": 1.79, "work_to_part_before_sides_relax_J_per_m2": 2.44, "work_to_part_by_PET_MAD_J_per_m2": 1.47, "given_back_as_sides_relax_J_per_m2": {"film": 0.25, "ceramic": 0.4}, "contact_angle_degrees": 84, "metal_surface_energy_J_per_m2": 1.61, "ceramic_surface_energy_mean_of_both_faces_J_per_m2": 2.61, "first_layer_above_highest_ceramic_atom_angstrom": 2.19, "first_layer_to_nearest_ceramic_atom": {"Cu–Al": {"least_angstrom": 2.55, "mean_angstrom": 2.76, "film_atoms": 8, "film_atoms_near_the_least": 7, "near_means_within_angstrom": 0.35}, "Cu–N": {"least_angstrom": 2.03, "mean_angstrom": 2.85, "film_atoms": 8, "film_atoms_near_the_least": 2, "near_means_within_angstrom": 0.35}, "Zn–Al": {"least_angstrom": 2.56, "mean_angstrom": 2.75, "film_atoms": 8, "film_atoms_near_the_least": 7, "near_means_within_angstrom": 0.35}, "Zn–N": {"least_angstrom": 2.01, "mean_angstrom": 2.65, "film_atoms": 8, "film_atoms_near_the_least": 4, "near_means_within_angstrom": 0.35}}, "in_the_top_angstrom_of_a_cell_of_the_bare_face": "2 N and 2 Al", "area_angstrom2": 92.6, "film_principal_strains": [0.0253, -0.0551], "angle_as_laid_between_film_shortest_in_plane_bond_and_face_shortest_repeat_degrees": 7.0, "k_mesh": [4, 2, 1], "electron_barrier_with_HSE06_edges_eV": 3.06, "ceramic_HSE06_gap_on_its_mesh_eV": 5.63, "barrier_range_over_the_middle_atoms_eV": 0.47, "barrier_definition": "The bulk's HSE06 conduction edge, lined up on the electrostatic potential at the slab's middle atoms, less the slab's r²SCAN+rVV10 Fermi level. The range is the span of those atoms' line-ups. That span is between single sites of a thin, relaxed slab, and isn't the mean's error. In 173 test designs the innermost atoms alone moved the mean by at most about 0.25 eV.", "bulk_HSE06_and_r2SCAN_edges_seconds_on_16_CPUs": 20, "crystals": ["CuZn is indexed in Pm-3m, with a = 2.906 Å, as DFT relaxed it. It started from the Crystallography Open Database's entry 9008814, which PET-MAD relaxed first."], "structure_relaxed_by_PET_MAD": {"cell_angstrom": [[3.103, 4.973, 0.0], [-12.412, 9.945, 0.0], [0.0, 0.0, 28.383]], "elements": ["Al", "Al", "Al", "Al", "Al", "Al", "N", "N", "N", "N", "N", "N", "Al", "Al", "Al", "Al", "Al", "Al", "N", "N", "N", "N", "N", "N", "Al", "Al", "Al", "Al", "Al", "Al", "N", "N", "N", "N", "N", "N", "Al", "Al", "Al", "Al", "Al", "Al", "N", "N", "N", "N", "N", "N", "Al", "Al", "Al", "Al", "Al", "Al", "N", "N", "N", "N", "N", "N", "Al", "Al", "Al", "Al", "Al", "Al", "N", "N", "N", "N", "N", "N", "Al", "Al", "Al", "Al", "Al", "Al", "N", "N", "N", "N", "N", "N", "Al", "Al", "Al", "Al", "Al", "Al", "N", "N", "N", "N", "N", "N", "Zn", "Zn", "Zn", "Zn", "Zn", "Zn", "Zn", "Zn", "Cu", "Cu", "Cu", "Cu", "Cu", "Cu", "Cu", "Cu", "Zn", "Zn", "Zn", "Zn", "Zn", "Zn", "Zn", "Zn", "Cu", "Cu", "Cu", "Cu", "Cu", "Cu", "Cu", "Cu", "Zn", "Zn", "Zn", "Zn", "Zn", "Zn", "Zn", "Zn", "Cu", "Cu", "Cu", "Cu", "Cu", "Cu", "Cu", "Cu", "Zn", "Zn", "Zn", "Zn", "Zn", "Zn", "Zn", "Zn", "Cu", "Cu", "Cu", "Cu", "Cu", "Cu", "Cu", "Cu"], "positions_angstrom": [[0.0, 0.126, 5.695], [-6.206, 10.072, 5.695], [-9.308, 10.072, 5.695], [-6.206, 5.099, 5.695], [0.0, 5.099, 5.695], [-3.103, 5.099, 5.695], [-9.309, 11.821, 5.5], [-6.206, 6.848, 5.5], [-6.206, 11.821, 5.5], [-3.103, 6.848, 5.5], [-0.0, 1.876, 5.5], [0.0, 6.848, 5.5], [-7.757, 12.405, 6.265], [-4.654, 7.432, 6.265], [-7.757, 7.432, 6.265], [-1.551, 7.432, 6.265], [-10.86, 12.405, 6.265], [-1.551, 2.459, 6.265], [-10.86, 9.331, 6.333], [-4.654, 9.331, 6.333], [-7.757, 9.331, 6.333], [-4.654, 4.358, 6.333], [1.552, 4.358, 6.333], [-1.551, 4.358, 6.333], [-10.86, 9.96, 8.169], [-4.654, 9.961, 8.169], [-7.757, 9.961, 8.169], [-4.654, 4.988, 8.169], [1.552, 4.988, 8.169], [-1.551, 4.988, 8.169], [-7.757, 11.846, 8.143], [-4.654, 6.874, 8.143], [-7.757, 6.874, 8.143], [-1.552, 6.874, 8.143], [-10.86, 11.846, 8.143], [-1.552, 1.901, 8.143], [-9.309, 12.428, 9.022], [-6.206, 7.455, 9.022], [-6.206, 12.428, 9.022], [-3.103, 7.455, 9.022], [-0.0, 2.483, 9.022], [-0.0, 7.455, 9.022], [-9.309, 14.326, 9.022], [-6.206, 9.353, 9.022], [-9.309, 9.353, 9.022], [-3.103, 9.353, 9.022], [-0.0, 4.38, 9.022], [-3.103, 4.38, 9.022], [-9.315, 14.918, 10.832], [-6.199, 9.956, 10.823], [-9.297, 9.95, 10.82], [-3.103, 9.956, 10.821], [-0.008, 4.964, 10.839], [-3.104, 4.973, 10.826], [-9.303, 11.848, 10.829], [-6.206, 6.877, 10.824], [-6.193, 11.85, 10.826], [-3.104, 6.869, 10.822], [-0.008, 1.898, 10.837], [-0.002, 6.861, 10.829], [-7.742, 12.439, 11.694], [-4.657, 7.481, 11.682], [-7.75, 7.476, 11.712], [-1.552, 7.46, 11.691], [1.552, 2.494, 11.692], [-1.564, 2.475, 11.724], [-10.851, 9.359, 11.706], [-4.649, 9.374, 11.728], [-7.745, 9.37, 11.726], [-4.657, 4.382, 11.717], [1.547, 4.386, 11.753], [-1.566, 4.375, 11.747], [-10.829, 9.941, 13.493], [-4.651, 9.971, 13.534], [-7.729, 9.951, 13.532], [-4.67, 4.988, 13.502], [1.526, 4.929, 13.586], [-1.575, 4.965, 13.555], [-7.721, 11.84, 13.511], [-4.655, 6.879, 13.479], [-7.747, 6.889, 13.532], [-1.561, 6.866, 13.506], [-10.846, 11.827, 13.5], [-1.59, 1.858, 13.556], [-9.286, 12.445, 14.31], [-6.18, 7.481, 14.401], [-9.294, 7.516, 14.39], [-3.121, 7.532, 14.298], [0.006, 2.437, 14.356], [-3.145, 2.524, 14.404], [-9.264, 14.298, 14.372], [-6.182, 9.354, 14.407], [-9.285, 9.376, 14.376], [-3.101, 9.381, 14.401], [-0.053, 4.3, 14.415], [-3.151, 4.408, 14.442], [-2.64, 7.994, 16.821], [-0.418, 10.589, 16.19], [-4.511, 12.237, 16.785], [-8.363, 14.29, 16.272], [-11.118, 16.278, 16.63], [-6.142, 9.874, 16.334], [-6.328, 16.739, 16.832], [-9.961, 18.758, 16.442], [-1.115, 6.175, 16.643], [-0.033, 8.319, 16.828], [-3.027, 10.328, 16.201], [-7.006, 12.146, 16.842], [-10.657, 13.861, 16.857], [-1.986, 12.461, 16.851], [-5.876, 14.394, 16.393], [-8.776, 16.634, 16.837], [-0.91, 7.217, 18.878], [0.846, 9.801, 18.626], [-2.99, 11.43, 18.808], [-6.03, 13.392, 18.766], [-9.769, 15.247, 18.761], [-4.131, 9.141, 18.554], [-7.975, 10.764, 18.698], [-8.097, 17.684, 18.914], [-0.456, 11.816, 18.866], [-1.588, 9.543, 18.4], [-5.526, 11.069, 18.737], [-8.579, 13.11, 18.748], [-12.216, 14.946, 18.628], [-3.5, 13.754, 18.608], [-7.35, 15.372, 18.582], [-10.703, 17.5, 18.802], [-2.579, 8.089, 20.828], [-1.027, 10.576, 20.828], [-4.518, 12.44, 20.828], [-8.009, 14.305, 20.828], [-11.5, 16.17, 20.828], [-6.07, 9.954, 20.828], [-6.457, 16.792, 20.828], [-9.948, 18.656, 20.828], [-1.609, 5.914, 20.828], [-0.058, 8.4, 20.828], [-3.548, 10.265, 20.828], [-7.039, 12.13, 20.828], [-10.53, 13.994, 20.828], [-1.997, 12.751, 20.828], [-5.488, 14.616, 20.828], [-8.978, 16.481, 20.828], [-0.833, 7.157, 22.883], [0.718, 9.643, 22.883], [-2.773, 11.508, 22.883], [-6.263, 13.373, 22.883], [-9.754, 15.238, 22.883], [-4.324, 9.022, 22.883], [-7.815, 10.886, 22.883], [-8.203, 17.724, 22.883], [-0.252, 11.819, 22.883], [-1.803, 9.332, 22.883], [-5.294, 11.197, 22.883], [-8.785, 13.062, 22.883], [-12.275, 14.927, 22.883], [-3.742, 13.684, 22.883], [-7.233, 15.548, 22.883], [-10.724, 17.413, 22.883]]}, "structure_relaxed_by_DFT": {"cell_angstrom": [[3.103, 4.973, 0.0], [-12.412, 9.945, 0.0], [0.0, 0.0, 28.383]], "elements": ["Al", "Al", "Al", "Al", "Al", "Al", "N", "N", "N", "N", "N", "N", "Al", "Al", "Al", "Al", "Al", "Al", "N", "N", "N", "N", "N", "N", "Al", "Al", "Al", "Al", "Al", "Al", "N", "N", "N", "N", "N", "N", "Al", "Al", "Al", "Al", "Al", "Al", "N", "N", "N", "N", "N", "N", "Al", "Al", "Al", "Al", "Al", "Al", "N", "N", "N", "N", "N", "N", "Al", "Al", "Al", "Al", "Al", "Al", "N", "N", "N", "N", "N", "N", "Al", "Al", "Al", "Al", "Al", "Al", "N", "N", "N", "N", "N", "N", "Al", "Al", "Al", "Al", "Al", "Al", "N", "N", "N", "N", "N", "N", "Zn", "Zn", "Zn", "Zn", "Zn", "Zn", "Zn", "Zn", "Cu", "Cu", "Cu", "Cu", "Cu", "Cu", "Cu", "Cu", "Zn", "Zn", "Zn", "Zn", "Zn", "Zn", "Zn", "Zn", "Cu", "Cu", "Cu", "Cu", "Cu", "Cu", "Cu", "Cu", "Zn", "Zn", "Zn", "Zn", "Zn", "Zn", "Zn", "Zn", "Cu", "Cu", "Cu", "Cu", "Cu", "Cu", "Cu", "Cu", "Zn", "Zn", "Zn", "Zn", "Zn", "Zn", "Zn", "Zn", "Cu", "Cu", "Cu", "Cu", "Cu", "Cu", "Cu", "Cu"], "positions_angstrom": [[0.0, 0.126, 5.695], [-6.206, 10.072, 5.695], [-9.308, 10.072, 5.695], [-6.206, 5.099, 5.695], [0.0, 5.099, 5.695], [-3.103, 5.099, 5.695], [-9.309, 11.821, 5.5], [-6.206, 6.848, 5.5], [-6.206, 11.821, 5.5], [-3.103, 6.848, 5.5], [0.0, 1.876, 5.5], [0.0, 6.848, 5.5], [-7.757, 12.405, 6.265], [-4.654, 7.432, 6.265], [-7.757, 7.432, 6.265], [-1.551, 7.432, 6.265], [-10.86, 12.405, 6.265], [-1.551, 2.459, 6.265], [-10.86, 9.331, 6.333], [-4.654, 9.331, 6.333], [-7.757, 9.331, 6.333], [-4.654, 4.358, 6.333], [1.552, 4.358, 6.333], [-1.551, 4.358, 6.333], [-10.86, 9.96, 8.169], [-4.654, 9.961, 8.169], [-7.757, 9.961, 8.169], [-4.654, 4.988, 8.169], [1.552, 4.988, 8.169], [-1.551, 4.988, 8.169], [-7.757, 11.846, 8.143], [-4.654, 6.874, 8.143], [-7.757, 6.874, 8.143], [-1.552, 6.874, 8.143], [-10.86, 11.846, 8.143], [-1.552, 1.901, 8.143], [-9.309, 12.428, 9.022], [-6.206, 7.455, 9.022], [-6.206, 12.428, 9.022], [-3.103, 7.455, 9.022], [0.0, 2.483, 9.022], [0.0, 7.455, 9.022], [-9.309, 14.326, 9.022], [-6.206, 9.353, 9.022], [-9.309, 9.353, 9.022], [-3.103, 9.353, 9.022], [0.0, 4.38, 9.022], [-3.103, 4.38, 9.022], [-9.313, 14.918, 10.834], [-6.2, 9.955, 10.823], [-9.298, 9.95, 10.822], [-3.103, 9.956, 10.82], [-0.003, 4.966, 10.841], [-3.101, 4.975, 10.826], [-9.303, 11.848, 10.824], [-6.207, 6.877, 10.821], [-6.194, 11.849, 10.822], [-3.102, 6.873, 10.821], [-0.006, 1.899, 10.833], [0.001, 6.864, 10.825], [-7.744, 12.436, 11.698], [-4.658, 7.48, 11.685], [-7.752, 7.472, 11.713], [-1.547, 7.462, 11.695], [1.552, 2.492, 11.699], [-1.56, 2.476, 11.729], [-10.849, 9.356, 11.698], [-4.651, 9.373, 11.717], [-7.744, 9.365, 11.717], [-4.657, 4.386, 11.704], [1.549, 4.385, 11.746], [-1.562, 4.378, 11.736], [-10.828, 9.936, 13.497], [-4.65, 9.965, 13.531], [-7.728, 9.947, 13.533], [-4.668, 4.992, 13.498], [1.532, 4.929, 13.592], [-1.564, 4.973, 13.552], [-7.724, 11.832, 13.493], [-4.658, 6.884, 13.469], [-7.746, 6.881, 13.518], [-1.553, 6.874, 13.495], [-10.844, 11.82, 13.487], [-1.586, 1.857, 13.539], [-9.285, 12.432, 14.324], [-6.185, 7.475, 14.399], [-9.298, 7.499, 14.39], [-3.115, 7.524, 14.304], [0.01, 2.427, 14.365], [-3.136, 2.534, 14.406], [-9.258, 14.287, 14.361], [-6.181, 9.352, 14.399], [-9.28, 9.356, 14.354], [-3.098, 9.378, 14.375], [-0.051, 4.292, 14.403], [-3.146, 4.425, 14.409], [-2.65, 7.936, 16.823], [-0.402, 10.557, 16.181], [-4.528, 12.235, 16.78], [-8.4, 14.281, 16.286], [-11.096, 16.283, 16.61], [-6.133, 9.833, 16.351], [-6.33, 16.765, 16.799], [-9.987, 18.742, 16.454], [-1.083, 6.148, 16.638], [-0.052, 8.285, 16.838], [-3.049, 10.275, 16.192], [-7.004, 12.131, 16.825], [-10.698, 13.888, 16.877], [-2.014, 12.425, 16.831], [-5.907, 14.407, 16.364], [-8.765, 16.639, 16.806], [-0.951, 7.216, 18.872], [0.842, 9.799, 18.571], [-3.006, 11.412, 18.793], [-6.032, 13.38, 18.739], [-9.771, 15.245, 18.734], [-4.14, 9.134, 18.491], [-7.988, 10.75, 18.653], [-8.105, 17.662, 18.896], [-0.488, 11.803, 18.849], [-1.597, 9.551, 18.339], [-5.534, 11.057, 18.729], [-8.589, 13.104, 18.731], [-12.224, 14.948, 18.631], [-3.507, 13.734, 18.627], [-7.352, 15.35, 18.522], [-10.73, 17.488, 18.795], [-2.587, 8.077, 20.802], [-1.035, 10.563, 20.802], [-4.526, 12.428, 20.802], [-8.017, 14.293, 20.802], [-11.508, 16.157, 20.802], [-6.078, 9.942, 20.802], [-6.466, 16.779, 20.802], [-9.956, 18.644, 20.802], [-1.617, 5.901, 20.802], [-0.066, 8.388, 20.802], [-3.557, 10.252, 20.802], [-7.047, 12.117, 20.802], [-10.538, 13.982, 20.802], [-2.005, 12.739, 20.802], [-5.496, 14.604, 20.802], [-8.987, 16.468, 20.802], [-0.842, 7.145, 22.857], [0.71, 9.631, 22.857], [-2.781, 11.496, 22.857], [-6.272, 13.36, 22.857], [-9.762, 15.225, 22.857], [-4.332, 9.009, 22.857], [-7.823, 10.874, 22.857], [-8.211, 17.712, 22.857], [-0.26, 11.806, 22.857], [-1.811, 9.32, 22.857], [-5.302, 11.185, 22.857], [-8.793, 13.05, 22.857], [-12.284, 14.914, 22.857], [-3.75, 13.671, 22.857], [-7.241, 15.536, 22.857], [-10.732, 17.401, 22.857]]}, "run_times": ["search of a film's placings with PET-MAD (160 atoms): 113 s on 16 vCPUs (AMD EPYC).", "r²SCAN+rVV10 relaxation of a slab, 5 runs (64 to 160 atoms): 107 to 581 s each on 16 vCPUs (AMD EPYC, Intel Xeon).", "r²SCAN+rVV10 levels of a slab (160 atoms): 124 s on 16 vCPUs (Intel Xeon)."]}